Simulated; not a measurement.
{"formula": "Ca3SiO", "space_group": "Imma", "property": "self-trapping of a carrier as a small polaron", "of": {"carrier": "hole"}, "method": {"name": "r²SCAN supercell at one k-point, searched from several distortions in PBEsol, with the carrier's self-interaction avoided by taking its energy from an orbital of the distorted, neutral cell and its forces from a run with a twentieth of it", "program": "VASP 6.6.1, with our DFT code for the permittivities", "known_error": "In 34 cases in oxides and halides, of which only three were free holes, it agreed with measurement on whether a carrier traps itself."}, "notes": ["A starting distortion around a single atom was calculated for Ca, Si and O.", "The remaining notes are on the crystal's structure and ground state.", "A measured crystal that otherwise matches it is reported with a distortion to a lower symmetry, which the calculated one lacks."], "caution": "The crystal's structure or ground state is in some doubt; see the notes after the results.", "values": {"trapping_energy_eV": 0.0}, "structure": {"cell": {"a": 6.636, "b": 9.387, "c": 6.659}, "sites": [["Ca", "4e", 0, 0.25, 0.0361], ["Ca", "8g", 0.25, 0.5184, 0.25], ["Si", "4e", 0, 0.25, 0.501], ["O", "4a", 0, 0, 0]], "relaxed_in": "r²SCAN", "starting_structure": "a calculated one from the Materials Project"}, "ground_state": {"method": "r²SCAN", "program": "our DFT code", "energy_above_hull_meV_per_atom": 0, "magnetic_order": "none"}, "notes_on_the_results": {"notes": ["The supercell has 60 atoms, and its images lie 11.5 Å apart. In that cell, at one mean-value k-point, away from Γ, VASP relaxed five starting distortions with PBEsol, in which none bound the hole, and then the likeliest of them with r²SCAN. In r²SCAN, at that k-point, the undistorted cell's highest filled orbital is 57% on Si and 39% on Ca, counting only what lies within spheres about the atoms.", "No self-trapped hole was found. From the likeliest starting structure it spread too far to count as localised in both functionals, even when the forces that it exerts on the atoms were artificially increased. So the trapping energy is given as 0. A large polaron, wider than the cell, isn't ruled out.", "The remaining notes are on the crystal's structure and ground state.", "In r²SCAN, a gap as narrow as this crystal's is often half the real one, or less."]}, "run_times": {"this_property": ["Our DFT code, r²SCAN single point (10 atoms, 48 k-points): 4 s on 4 vCPUs (AMD EPYC).", "Our DFT code, r²SCAN DFPT permittivity and Born charges with their ground state (10 atoms, 48 k-points): 64 s on 16 vCPUs (AMD EPYC).", "Our DFT code, r²SCAN DFPT Γ-point phonons with their ground state (10 atoms, 48 k-points): 5.3 min on 16 vCPUs (AMD EPYC)."]}}